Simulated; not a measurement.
{"formula": "C16H14Br2N2O2", "space_group": "P2_1/c", "property": "electric field gradients and quadrupole couplings", "method": {"name": "r²SCAN+rVV10", "program": "dft", "known_error": "In our tests on 74 crystals, 83 quadrupole couplings of various elements lay typically 10% from the measured ones, and within 25% four times in five, though small ones can be far off."}, "notes": ["The gradients are for atoms at rest. Vzz is the tensor's principal value of largest size. A coupling is the size of eQVzz/h, for the isotope's tabulated quadrupole moment Q (Stone, IAEA, INDC(NDS)-0833, 2021). A site's number counts its element's sites in the structure's order.", "Our tests had no ²H, and no ¹⁴N in a molecule. Where water or a CH₃, NH₃ or NH₄ group turns, a measured coupling is an average, and can be far smaller.", "The remaining notes are on the crystal's structure and ground state.", "In a crystal of molecules, the gap in r²SCAN+rVV10 was typically 35 to 45% narrower than by G₀W₀ in our tests."], "structure": {"cell": {"a": 16.346, "b": 4.755, "c": 9.57, "beta": 96.44}, "sites": [["C", "4e", 0.0298, 0.1045, 0.0373], ["C", "4e", 0.0849, 0.5296, 0.6564], ["C", "4e", 0.1979, 0.6428, 0.9239], ["C", "4e", 0.2044, 0.0766, 0.329], ["C", "4e", 0.2646, 0.7116, 0.0208], ["C", "4e", 0.2776, 0.2299, 0.3348], ["C", "4e", 0.3373, 0.5609, 0.0225], ["C", "4e", 0.3443, 0.1626, 0.4315], ["H", "4e", 0.0021, 0.7822, 0.4208], ["H", "4e", 0.0686, 0.1981, 0.9634], ["H", "4e", 0.1356, 0.1436, 0.6966], ["H", "4e", 0.1414, 0.7606, 0.9208], ["H", "4e", 0.2602, 0.616, 0.5934], ["H", "4e", 0.2824, 0.0976, 0.7623], ["H", "4e", 0.401, 0.2814, 0.4345], ["O", "4e", 0.0816, 0.718, 0.1842], ["N", "4e", 0.1396, 0.1506, 0.2263], ["Br", "4e", 0.4287, 0.6667, 0.1526]], "relaxed_in": "r²SCAN+rVV10", "starting_structure": "a measured one from the Crystallography Open Database"}, "values": {"sites": {"C1": {"Vzz_1e21_V_per_m2": 0.83, "asymmetry": 0.64}, "C2": {"Vzz_1e21_V_per_m2": 3.66, "asymmetry": 0.59}, "C3": {"Vzz_1e21_V_per_m2": 2.49, "asymmetry": 0.16}, "C4": {"Vzz_1e21_V_per_m2": -2.87, "asymmetry": 0.01}, "C5": {"Vzz_1e21_V_per_m2": 2.59, "asymmetry": 0.17}, "C6": {"Vzz_1e21_V_per_m2": 2.49, "asymmetry": 0.14}, "C7": {"Vzz_1e21_V_per_m2": -3.33, "asymmetry": 0.75}, "C8": {"Vzz_1e21_V_per_m2": 2.73, "asymmetry": 0.21}, "H1": {"Vzz_1e21_V_per_m2": 2.72, "asymmetry": 0.05, "isotope": "2H", "quadrupole_coupling_size_MHz": 0.188, "highest_NQR_line_MHz": 0.143}, "H2": {"Vzz_1e21_V_per_m2": 2.7, "asymmetry": 0.04, "isotope": "2H", "quadrupole_coupling_size_MHz": 0.187, "highest_NQR_line_MHz": 0.142}, "H3": {"Vzz_1e21_V_per_m2": 3.17, "asymmetry": 0.22, "isotope": "2H", "quadrupole_coupling_size_MHz": 0.219, "highest_NQR_line_MHz": 0.176}, "H4": {"Vzz_1e21_V_per_m2": 2.96, "asymmetry": 0.07, "isotope": "2H", "quadrupole_coupling_size_MHz": 0.205, "highest_NQR_line_MHz": 0.157}, "H5": {"Vzz_1e21_V_per_m2": 2.88, "asymmetry": 0.07, "isotope": "2H", "quadrupole_coupling_size_MHz": 0.199, "highest_NQR_line_MHz": 0.152}, "H6": {"Vzz_1e21_V_per_m2": 2.87, "asymmetry": 0.07, "isotope": "2H", "quadrupole_coupling_size_MHz": 0.198, "highest_NQR_line_MHz": 0.152}, "H7": {"Vzz_1e21_V_per_m2": 2.86, "asymmetry": 0.06, "isotope": "2H", "quadrupole_coupling_size_MHz": 0.198, "highest_NQR_line_MHz": 0.151}, "O": {"Vzz_1e21_V_per_m2": -15.4, "asymmetry": 0.23, "isotope": "17O", "quadrupole_coupling_size_MHz": 9.5, "highest_NQR_line_MHz": 2.82}, "N": {"Vzz_1e21_V_per_m2": -7.31, "asymmetry": 0.35, "isotope": "14N", "quadrupole_coupling_size_MHz": 3.61, "highest_NQR_line_MHz": 3.02}, "Br": {"Vzz_1e21_V_per_m2": 73.8, "asymmetry": 0.11, "Vzz_axis": "towards a neighbouring C", "isotope": "79Br", "quadrupole_coupling_size_MHz": 551, "highest_NQR_line_MHz": 276}}}, "ground_state": {"method": "r²SCAN+rVV10", "program": "dft", "energy_above_hull_meV_per_atom": 246, "magnetic_order": "none"}, "notes_on_the_results": {"notes": ["Among the atoms of Br, Vzz lies along 2 different directions.", "By Löwdin's projections, Br's p orbital along the axis of Vzz holds 1.20 electrons, and the two across it 1.94 each on average. These counts move charge from anions to cations, so they compare only between sites with like neighbours, and to about 0.03 electron. In our tests such counts followed large changes of a gradient, but not always those of about 10%.", "The remaining notes are on the crystal's structure and ground state.", "Its volume ends 7% smaller than in the measured structure from which it began. The calculation leaves out thermal and zero-point expansion."]}, "run_times": {"this_property": ["r²SCAN+rVV10 single point with electric field gradients (72 atoms, 60 k-points): 22 s on 16 vCPUs (Intel Xeon).", "r²SCAN+rVV10 single point (72 atoms, 60 k-points): 44 s on 16 vCPUs (Intel Xeon).", "Together these used 18 vCPU-minutes."]}}